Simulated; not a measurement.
{"formula": "TlMnMoF6", "space_group": "P-31c", "property": "refractive index and optical absorption", "method": {"name": "r²SCAN+U by independent particles, moved to HSE06's gap, without excitons, local fields, phonons or spin–orbit coupling", "program": "dft", "known_error": "We have no test on magnets, and in our tests on 54 other crystals with direct gaps over 1.2 eV, it missed the refractive index measured below the gap by 3% on average."}, "notes": ["In a magnet one shift for all transitions is crude, and those within an ion's own shell, which colour many such crystals, are missing. With Tl, spin–orbit coupling could lower the edge by anything from almost nothing to about 1.2 eV, and no value from this spectrum is corrected for that. If p, d or f levels of Tl form a band edge, spin–orbit coupling mixes them, which can brighten a weak or forbidden transition, though not one that parity forbids, and can shrink the spread between polarisations.", "Spin–orbit coupling, which is left out, may change the gap and this spectrum.", "The onsets share the error of HSE06's gap. In our tests on 44 magnetic insulators of 3d metals, HSE06 missed the measured gap, mostly an edge of absorption, by 0.7 eV on average, and was usually too wide.", "The remaining notes are on the crystal's structure and ground state.", "The gap in r²SCAN+U may be too narrow, but a U on Mo or W can also open a gap in a crystal that is really a metal.", "r²SCAN+U can choose the wrong magnetic order, or give one to a crystal that really has none."], "caution": "The crystal's structure or ground state is in some doubt; see the notes after the results.", "structure": {"cell": {"a": 5.669, "c": 11.716}, "sites": [["Tl", "2b", 0, 0, 0], ["Mn", "2c", "1/3", "2/3", 0.25], ["Mo", "2d", "2/3", "1/3", 0.25], ["F", "12i", 0.0078, 0.3735, 0.6566]], "relaxed_in": "r²SCAN+U (U = 1.7 eV on Mn and 2.7 eV on Mo)", "starting_structure": "a calculated one from the Alexandria database"}, "values": {"refractive_index_at_long_wavelengths": 1.6, "electronic_permittivity": 2.57, "refractive_index_at_589_nm": 1.63, "refractive_index_at_589_nm_by_polarisation": {"across c": 1.63, "along c": 1.62}, "birefringence_at_long_wavelengths": 0.015, "birefringence_at_589_nm": 0.016, "abbe_number": 35, "onset_of_direct_absorption_at_1_per_μm_eV": 4.37, "onset_above_band_gap_eV": 0.34, "onset_of_direct_absorption_at_10_per_μm_eV": 6.15, "direct_absorption_at_589_nm_per_μm": 0, "efficiency_of_an_ideal_solar_cell_0.5_μm_thick_by_direct_absorption_percent": 0.0}, "ground_state": {"method": "r²SCAN+U", "program": "dft", "energy_above_hull_meV_per_atom": 30, "magnetic_order": "ferromagnetic", "kind_of_order_is_decided_in_this_method": false}, "notes_on_the_results": {"notes": ["Every transition is moved up by 0.19 eV, which makes the least direct gap 4.11 eV, as in HSE06. The band gap in HSE06 is 4.03 eV, and without phonons nothing is absorbed between the two.", "The transition across r²SCAN+U's least direct gap, at M, is weak: its Kane energy 2|p|²/m is 0.04 eV, as a mean over polarisations (0.00 across c and 0.13 along c). The first transition at that point whose mean Kane energy is 1 eV or more lies 2.02 eV higher.", "Some polarisation reaches 1 per μm at 4.35 eV, and at 4.51 eV all of them do, a spread of 0.15 eV. By axis, it is first reached at 4.35 eV across c and 4.51 eV along c.", "Up to 11 eV, the mean ε₂, smoothed by 0.1 eV, has 5 peaks, of which the lowest in energy and the most prominent are 0.35 at 5.2 eV, 2.6 at 6.8 eV, 2.3 at 7.7 eV and 3.1 at 9.0 eV.", "The remaining notes are on the crystal's structure and ground state.", "The magnetic order is undecided, since the lowest states are too close to rank with confidence.", "The gap depends on the order: in r²SCAN+U and on the same k-points, another state, with opposed spins and no net moment, has a gap that is 0.22 eV wider."]}, "run_times": {"this_property": ["HSE06 single point with band energies (18 atoms, 32 k-points, bands at 1 k-point, spin-polarised): 60 s on 16 vCPUs (Intel Xeon).", "PBEsol+U single point (18 atoms, 12 k-points, spin-polarised): 11 s on 4 vCPUs (Intel Xeon).", "HSE06 single point (18 atoms, 32 k-points, spin-polarised): 15 s on 16 vCPUs (AMD EPYC).", "r²SCAN+U single point with independent-particle optics (18 atoms, 150 k-points, 75-point k-mesh for the optics, 177 bands, k·p interpolation between the k-points, spin-polarised): 58 s on 16 vCPUs (Intel Xeon).", "r²SCAN+U single point with independent-particle optics (18 atoms, 150 k-points, 1 k-point for the optics, 55 empty bands, spin-polarised): 44 s on 16 vCPUs (Intel Xeon).", "Together these used 48 vCPU-minutes."]}}